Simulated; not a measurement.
{"formula": "ZrTi5Ir6", "space_group": "Immm", "property": "electric field gradients and quadrupole couplings", "method": {"name": "r²SCAN", "program": "dft", "known_error": "These runs use the DFT code's usual PAW data, as the ground state did."}, "notes": ["The gradients are for atoms at rest. Vzz is the tensor's principal value of largest size. A coupling is the size of eQVzz/h, for the isotope's tabulated quadrupole moment Q (Stone, IAEA, INDC(NDS)-0833, 2021). A site's number counts its element's sites in the structure's order.", "Spin–orbit coupling is left out, which can move the gradients at and beside Ir. In our tests it moved some heavy elements' by next to nothing, and Bi's in Bi₂Se₃ by over half.", "The gradients are those of the magnetic state, whose order, uneven filling of the orbitals or slight distortion can give a site a gradient or an asymmetry that the structure's symmetry forbids. Where it makes a site's atoms differ, the largest is given. An NQR line leaves out the hyperfine field of that order, which would split it."], "caution": "Some of these results are doubtful; see the notes after them.", "structure": {"cell": {"a": 4.227, "b": 7.01, "c": 12.382}, "sites": [["Zr", "2a", 0, 0, 0], ["Ti", "2d", 0.5, 0, 0.5], ["Ti", "4i", 0, 0, 0.3177], ["Ti", "4j", 0.5, 0, 0.1534], ["Ir", "4h", 0, 0.2153, 0.5], ["Ir", "8l", 0, 0.2726, 0.169]], "relaxed_in": "r²SCAN", "starting_structure": "a calculated one from the Alexandria database"}, "values": {"sites": {"Zr": {"Vzz_1e21_V_per_m2": -5.46, "asymmetry": 0.61, "isotope": "91Zr", "quadrupole_coupling_size_MHz": 23.2, "highest_NQR_line_MHz": 6.55}, "Ti1": {"Vzz_1e21_V_per_m2": 1.45, "asymmetry": 0.46, "isotope": "49Ti", "quadrupole_coupling_size_MHz": 8.69, "highest_NQR_line_MHz": 1.82}, "Ti2": {"Vzz_1e21_V_per_m2": 0.76, "asymmetry": 0.01, "isotope": "49Ti", "quadrupole_coupling_size_MHz": 4.52, "highest_NQR_line_MHz": 0.969}, "Ti3": {"Vzz_1e21_V_per_m2": 2.07, "asymmetry": 0.3, "isotope": "49Ti", "quadrupole_coupling_size_MHz": 12.3, "highest_NQR_line_MHz": 2.62}, "Ir1": {"Vzz_1e21_V_per_m2": -12.0, "asymmetry": 0.15, "Vzz_axis": "along b", "isotope": "191Ir", "quadrupole_coupling_size_MHz": 237, "highest_NQR_line_MHz": 119}, "Ir2": {"Vzz_1e21_V_per_m2": 5.61, "asymmetry": 0.28, "Vzz_axis": "at 21° to its shortest bond (to Ti)", "isotope": "191Ir", "quadrupole_coupling_size_MHz": 111, "highest_NQR_line_MHz": 56.1}}}, "ground_state": {"method": "r²SCAN", "program": "dft", "energy_above_hull_meV_per_atom": 24, "magnetic_order": "antiferromagnetic"}, "notes_on_the_results": {"notes": ["At Ir1, a coarser mesh of k-points changes the gradient by 7%.", "At Ir2, a coarser mesh of k-points changes the gradient by 12%.", "By Löwdin's projections in the DFT code, Ir1's d orbitals hold 7.98 electrons, and dxy + dx²−y² − (dxz + dyz)/2 − dz² is −0.07, with z along the axis of Vzz; Ir2's d orbitals hold 8.00 electrons, and dxy + dx²−y² − (dxz + dyz)/2 − dz² is −0.01, with z along the axis of Vzz. These counts move charge from anions to cations, so they compare only between sites with like neighbours, and to about 0.03 electron. A positive imbalance makes Vzz more positive, but uneven p orbitals, which aren't counted, often outweigh it.", "The gradient at Ir1 and Ir2 is less sure than the known error says.", "At Zr, Ti1, Ti2 and Ti3, a coarser mesh of k-points may change the gradient by up to a quarter, or by 0.04 × 10²¹ V/m² where it is small.", "The remaining notes are on the crystal's structure and ground state.", "Only some starts reach its moments, and DFT often gives such a metal moments that the real one lacks, so this one's may not be real."]}, "run_times": {"this_property": ["r²SCAN single point with electric field gradients (24 atoms, 504 k-points, spin-polarised): 2.1 min on 16 vCPUs (Intel Xeon).", "r²SCAN single point with electric field gradients on a coarser k-mesh as a check (24 atoms, 240 k-points, spin-polarised): 44 s on 16 vCPUs (Intel Xeon).", "r²SCAN single point (24 atoms, 240 k-points, spin-polarised): 1.7 min on 16 vCPUs (AMD EPYC).", "Together these used 72 vCPU-minutes."]}}